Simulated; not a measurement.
{"step": "C2H5* → CH3CH* + H*", "face": "Ir(111)", "about": "Part of a network of reactions for the thermal atomic layer deposition of Ir on itself. The slab was cut from the crystal at rev-vdW-DF2's lattice (a = 3.859 Å), and is 11.1 Å thick, with its lowest 67% of atoms held. In rev-vdW-DF2's tests of this slab with Cl, CO and an adatom, a finer k-mesh than the energies' moved an energy of adsorption by up to 0.02 eV (1.0%), a wider cell (where the site was the same) by 0.05 eV (2.3%), and more held layers by 0.06 eV (2.9%), where the percentages are of those energies' mean size.", "method": "Plane-wave PAW DFT in our DFT code. rev-vdW-DF2 made the structures and vibrations, from starts that learned potentials proposed, and r²SCAN+rVV10, optB88-vdW and RPBE are single points on those structures. optB88-vdW is close kin to rev-vdW-DF2, so their agreement shows little, and RPBE has no dispersion, so it binds large fragments too weakly. A star marks what is adsorbed. Each fragment is alone in its cell on a clean face, where a film that grows is crowded and rough. Energies are electronic, with no zero-point energy unless they say so. The slab is Ir96, with its lowest 64 atoms held, in a cell of 1.03 nm² by 27.5 Å, with a dipole correction. Its k-mesh is 2×2 shifted for structures and 3×3 shifted for energies, which are extrapolated from a Gaussian smearing of 0.2 eV. Each energy had a search for lower electronic states. rev-vdW-DF2's also tested for a magnet, and the other methods have spin only where it found one. Wavenumbers are with the slab held still, so by the reduced mass the stretch of a bond to one of its atoms is too low, by up to about half where that atom is much the lighter. Reactants and products are each at their lowest found, and apart, from runs that aren't among those timed here. Atoms count as bonded within 1.22 times the sum of their covalent radii plus 0.1 Å, and hollows of different stacking aren't told apart.", "search": "The learned potential PET-MAD began 18 scans and 40 guesses with the bonds half made, and refined the lowest, which it also tried at 24 other places. DFT tried 1 of the lowest paths, and a lower one may exist. Moves between sites and conformers are taken to be faster than the step. One calculator jumped between all these structures, which is the likely cause of any warning on its trajectory's energy.", "known_errors": ["Against 15 barriers of small molecules on Ru, Rh, Ir and NiAl, derived from measurements (three are those of functionals that match molecular beams, one of them RPBE), the mean absolute error was 0.41 eV (46% of the mean size) in rev-vdW-DF2, 0.50 (55%) in r²SCAN+rVV10, 0.35 (39%) in optB88-vdW and 0.16 (18%) in RPBE. On average rev-vdW-DF2 put the 7 from the gas 0.56 eV (77%) too low, the 5 splittings on the surface 0.29 eV (31%) too low and the 3 recombinations 0.28 eV (22%) too high. In rev-vdW-DF2, 29 differences between them of over 0.2 eV (0.87 on average) were 58% off, and 86% had the right sign. So rev-vdW-DF2 missed our pass mark (0.2 eV and 25%, with differences under 50% off and 85% right in sign). RPBE met it. Trends between faces are barely tested. No measured case had a halogen, a precursor or a large ligand, or was on Mo or a silicide.", "A random 162 steps were searched again on PET-MAD alone, about three times as hard and from another seed. In rev-vdW-DF2 its top was over 0.1 eV lower (about 14% of a typical barrier) in 24, and that much higher in 11. Only 10 of the lower ones were converged saddles that lead to the products, and those were at most 0.5 eV lower.", "As a test of the program alone, VASP made r²SCAN+rVV10 single points on the same structures for 1099 steps of smaller fragments without spin. Its barriers differed from our DFT code's by a mean 0.004 eV (0.6% of their mean size), and by at most 0.03."], "outcome": "The top is a saddle that was converged on DFT's forces, with a negative curvature along its mode. DFT relaxations from its two sides gave the structures before and after it. Those could stop at 0.05 eV/Å, so either may be a shelf and no true minimum.", "top_above_the_reactants_eV": {"rev-vdW-DF2": 0.33, "r²SCAN+rVV10": 0.26, "optB88-vdW": 0.44, "RPBE": 0.45, "range": "0.19 eV, 51% of their mean size (0.18 eV without RPBE)"}, "reaction_energy_eV": {"rev-vdW-DF2": -0.16, "r²SCAN+rVV10": -0.24, "optB88-vdW": -0.07, "RPBE": -0.01, "range": "0.23 eV, 192% of their mean size (0.17 eV without RPBE)", "signs": "too near zero to tell"}, "rates": {"about": "By transition-state theory, at kT/h over the highest in free energy of the top and the two sides, with no tunnelling, diffusion or count of equivalent paths. Where two fragments meet, a constant is per site, and is to be multiplied by both coverages. The adsorbate's atoms vibrate harmonically on a rigid slab, with imaginary modes and those under 50 cm⁻¹ raised to that, which understates the entropy of what is loosely bound.", "°C": [200, 300, 400], "forward": {"rev-vdW-DF2_zero_point_change_to_the_top_eV": -0.13, "rev-vdW-DF2_prefactor_over_the_top_at_300_°C_per_s": "2.4e+12", "log10_rate_constant_per_s": {"rev-vdW-DF2": [10.2, 10.6, 10.9], "r²SCAN+rVV10": [11.0, 11.3, 11.5], "optB88-vdW": [9.0, 9.6, 10.1], "RPBE": [8.9, 9.6, 10.0], "range": [2.1, 1.7, 1.5], "range_without_RPBE": [2.0, 1.7, 1.4]}}, "backward": {"rev-vdW-DF2_zero_point_change_to_the_top_eV": 0.01, "rev-vdW-DF2_prefactor_over_the_top_at_300_°C_per_s": "5.8e+12", "log10_rate_constant_per_s": {"rev-vdW-DF2": [7.4, 8.4, 9.0], "r²SCAN+rVV10": [7.4, 8.3, 9.0], "optB88-vdW": [7.2, 8.2, 8.9], "RPBE": [7.7, 8.6, 9.3], "range": [0.5, 0.4, 0.4], "range_without_RPBE": [0.2, 0.2, 0.1]}}}, "in_rev-vdW-DF2": {"apart": {"C2H5*": "C to 1 Ir", "CH3CH*": "C to 2 Ir", "H*": "H to 1 Ir"}, "along_the_path": {"before": {"eV_against_the_top_on_the_structures_mesh": -0.1, "parting_C1–H2_Å": 1.18, "bonded": "C to 1 Ir; H to 1 Ir"}, "top": {"eV_against_the_top_on_the_structures_mesh": 0.0, "parting_C1–H2_Å": 1.48, "bonded": "C to 2 Ir; H to 1 Ir"}, "after": {"eV_against_the_top_on_the_structures_mesh": -0.42, "parting_C1–H2_Å": 2.8, "bonded": "C to 2 Ir; H to 2 Ir"}}, "at_the_top": {"bonds_to_the_slab_Å": {"C1–Ir(s)": [2.09, 2.25], "H2–Ir(s)": [1.66]}, "own_bonds_Å": {"C1–H3": 1.1, "C1–C4": 1.52, "C4–H5": 1.1, "C4–H6": 1.1, "C4–H7": 1.11}, "bader_charge_e": -0.06, "bader_charges_e": {"C1": -0.2, "H2": 0.01, "H3": 0.04, "C4": 0.03, "H5": 0.02, "H6": 0.03, "H7": 0.01}, "work_function_eV": {"clean": 5.75, "with_it": 5.08}, "d_band_centre_of_the_bonded_atoms_when_clean_eV": -2.13, "largest_move_of_a_slab_atom_Å": 0.15, "wavenumbers_cm-1": "644i 94 161 215 274 308 500 560 929 957 1013 1034 1235 1347 1384 1406 1982 2854 2926 2946 2992", "structure_Å": "C1 0.00 0.00 1.82; H2 1.48 -0.09 1.80; H3 -0.08 -0.98 2.32; C4 -0.13 1.12 2.83; H5 0.60 1.01 3.66; H6 -1.14 1.10 3.26; H7 0.02 2.13 2.39; Ir(s) -1.21 0.03 0.12; Ir(s) 1.50 0.03 0.15"}}, "run_times": ["a search for a fragment's poses with the learned potential PET-MAD (103 atoms): 162 s on 16 vCPUs (AMD EPYC).", "a search for a step's saddles with the learned potential PET-MAD (103 atoms): 426 s on 16 vCPUs (AMD EPYC).", "rev-vdW-DF2 search for a saddle and its ends in our DFT code, with the learned potential PET-MAD choosing the steps (103 atoms): 462 s on 16 vCPUs (AMD EPYC).", "rev-vdW-DF2 relaxation of a slab in our DFT code (96 atoms): 58 s on 16 vCPUs (AMD EPYC).", "rev-vdW-DF2 single point on a slab in our DFT code, with a search for lower electronic states, 3 runs (96 to 103 atoms): 30 to 457 s each on 16 vCPUs (AMD EPYC).", "r²SCAN+rVV10 single point on a slab in our DFT code, with a search for lower electronic states, 2 runs (96 to 103 atoms): 206 to 231 s each on 16 vCPUs (AMD EPYC).", "optB88-vdW single point on a slab in our DFT code, with a search for lower electronic states, 2 runs (96 to 103 atoms): 52 to 82 s each on 16 vCPUs (AMD EPYC).", "RPBE single point on a slab in our DFT code, with a search for lower electronic states, 2 runs (96 to 103 atoms): 39 to 65 s each on 16 vCPUs (AMD EPYC).", "rev-vdW-DF2 force constants of an adsorbate by finite differences in our DFT code, 2 runs (103 atoms): 389 to 432 s each on 16 vCPUs (AMD EPYC)."]}